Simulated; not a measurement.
{"formula": "CoSb2F12", "space_group": "P-1", "property": "refractive index and optical absorption", "method": {"name": "r²SCAN+U+rVV10 by independent particles, moved to HSE06's gap, without excitons, local fields, phonons or spin–orbit coupling", "program": "dft", "known_error": "We have no test on magnets, and in our tests on 54 other crystals with direct gaps over 1.2 eV, it missed the refractive index measured below the gap by 3% on average."}, "notes": ["In a magnet one shift for all transitions is crude, and those within an ion's own shell, which colour many such crystals, are missing. Local fields would lower the index and the absorption most for light polarised perpendicular to its layers. In our tests on four layered semiconductors, that index less the one within the layers was 0.2 to 0.6 too high, so a large birefringence may be half the real one, and a small one many times too small or of the wrong sign. If p, d or f levels of Sb form a band edge, spin–orbit coupling mixes them, which can brighten a weak or forbidden transition, though not one that parity forbids, and can shrink the spread between polarisations.", "The onsets share the error of HSE06's gap. In our tests on 44 magnetic insulators of 3d metals, HSE06 missed the measured gap, mostly an edge of absorption, by 0.7 eV on average, and was usually too wide.", "The remaining notes are on the crystal's structure and ground state.", "In our tests on five chlorides and bromides, the gap in r²SCAN with a U was up to 1.5 eV too narrow. We have tested no fluoride, whose gap may be several eV too narrow.", "r²SCAN+U+rVV10 can choose the wrong magnetic order, or give one to a crystal that really has none."], "values": {"refractive_index_at_long_wavelengths": 1.51, "electronic_permittivity": 2.29, "refractive_index_at_589_nm": 1.52, "birefringence_at_long_wavelengths": 0.005, "birefringence_at_589_nm": 0.005, "abbe_number": 63, "onset_of_direct_absorption_at_1_per_μm_eV": 5.71, "onset_above_band_gap_eV": 1.1, "onset_of_direct_absorption_at_10_per_μm_eV": 6.7, "direct_absorption_at_589_nm_per_μm": 0, "efficiency_of_an_ideal_solar_cell_0.5_μm_thick_by_direct_absorption_percent": 0.0}, "structure": {"cell": {"a": 4.948, "b": 5.365, "c": 8.515, "alpha": 74.48, "beta": 89.87, "gamma": 62.85}, "sites": [["Co", "1a", 0, 0, 0], ["Sb", "2i", 0.2616, 0.5109, 0.7323], ["F", "2i", 0.0354, 0.2583, 0.4499], ["F", "2i", -0.0016, 0.7318, 0.8698], ["F", "2i", 0.0683, 0.2626, 0.7987], ["F", "2i", 0.463, 0.7441, 0.061], ["F", "2i", 0.453, 0.7439, 0.7138], ["F", "2i", 0.4606, 0.7458, 0.3699]], "relaxed_in": "r²SCAN+U+rVV10 (U = 2.3 eV on Co)", "starting_structure": "a guess, made by putting other elements into another crystal's structure, and relaxing or resizing it with learned potentials"}, "ground_state": {"method": "r²SCAN+U+rVV10", "program": "dft", "energy_above_hull_meV_per_atom": 0, "magnetic_order": "antiferromagnetic"}, "notes_on_the_results": {"notes": ["Every transition is moved up by 0.89 eV, which makes the least direct gap 4.61 eV, as in HSE06. That is also its band gap.", "The transition across r²SCAN+U+rVV10's least direct gap is forbidden or nearly so: its Kane energy 2|p|²/m is under 0.01 eV. The first transition at that point whose mean Kane energy is 1 eV or more lies 1.91 eV higher.", "Direct absorption that is under 1 per μm, but can still matter in a thick piece, begins at the least direct gap of 4.61 eV.", "Some polarisation reaches 1 per μm at 5.49 eV, and at 5.82 eV all of them do, a spread of 0.32 eV. The first polarisation lies at 25° from a and the last at 17° from c, 81° apart. In between, the strongest absorption falls back to 1.1 per μm, at 5.60 eV.", "Up to 12 eV, the mean ε₂, smoothed, has peaks of 1.1 at 7.7 eV and 2.0 at 11.2 eV."]}, "run_times": {"this_property": ["HSE06 single point with band energies (30 atoms, 16 k-points, bands at 5 k-points, spin-polarised): 2.0 min on 16 vCPUs (AMD EPYC).", "r²SCAN+U+rVV10 single point with independent-particle optics, 2 runs (30 atoms, 128 k-points, spin-polarised): 2.5 min (1 k-point for the optics, 60 empty bands) and 47 min (95 empty bands) on 16 vCPUs (AMD EPYC).", "Together these used 14 vCPU-hours."]}}